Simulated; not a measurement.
{"formula": "Mg4Ir2GaSi", "space_group": "P-6m2", "property": "orbital make-up of the electronic states", "method": {"name": "r²SCAN, with Löwdin's projections of the states", "program": "our DFT code", "known_error": "In our tests on 61 crystals, our DFT code and VASP agreed within 0.05 eV on a centre and 1 point on a share nine times in ten, but another choice of orbitals often changes a share by 10 to 60% of itself, and typically moves a centre by 0.1 eV, or by 0.3 for an early metal's d and 0.7 for a metal's p."}, "notes": ["Our DFT code projects the states on free atoms' orbitals, made orthogonal by Löwdin's method, and our own script averages over energy, so counts and shares are approximate.", "A shell's centre is the mean energy of the middle 80% of its filled states, over all its element's atoms, and its marks are the means around their 10% and 90% points. Its count includes its share of the bonds, so a formally empty shell has one too.", "Energies are from the Fermi level, and states are counted down to −12 eV, or −17 for Ga 4s, Ga 4p and Si 3p. A shell may have gaps between its marks, so its centre is a mean and needn't be a level. Weight in a distant band can pull a mark far out, and the centre too.", "Densities of states are of both spins, and are converged to about 5%, except beside narrow peaks and in dips. Those at the Fermi level are averaged over about 0.1 eV, so beside a steep edge they take in its tail.", "The rest of the states lies in shells that aren't named, such as most elements' outer s, or in no orbital, as between the atoms. Most metals' empty p shells aren't projected on, so their neighbours' counts and shares take in part of that weight.", "These states are calculated without spin–orbit coupling, which would split Ir 5d."], "structure": {"cell": {"a": 4.228, "c": 8.808}, "sites": [["Mg", "2g", 0, 0, 0.3326], ["Mg", "2h", "1/3", "2/3", 0.167], ["Ir", "1a", 0, 0, 0], ["Ir", "1d", "1/3", "2/3", 0.5], ["Ga", "1e", "2/3", "1/3", 0], ["Si", "1f", "2/3", "1/3", 0.5]], "relaxed_in": "r²SCAN", "starting_structure": "a calculated one from the Open Quantum Materials Database"}, "values": {"filled_shells": {"Ir 5d": {"electrons_per_atom": 8.4, "centre_eV": -2.78, "lower_mark_eV": -4.6, "upper_mark_eV": -1.3}, "Ga 4s": {"electrons_per_atom": 1.4, "centre_eV": -6.89, "lower_mark_eV": -8.8, "upper_mark_eV": -2.7}, "Ga 4p": {"electrons_per_atom": 2.8, "centre_eV": -3.27, "lower_mark_eV": -5.6, "upper_mark_eV": -0.4}, "Si 3p": {"electrons_per_atom": 3.4, "centre_eV": -3.65, "lower_mark_eV": -5.9, "upper_mark_eV": -0.6}}, "states_at_the_fermi_level_per_eV_per_atom": 0.49, "mean_states_per_eV_per_atom_in_ranges_from_the_fermi_level": {"−1.5 to 0 eV": 0.45, "−0.3 to 0 eV": 0.54, "0 to 0.3 eV": 0.33, "0 to 1.5 eV": 0.2}, "shares_at_the_fermi_level_percent": {"Ir 5d": 26, "Ga 4p": 22, "Si 3p": 15, "Ga 4s": 2, "the rest": 35}, "states_at_the_fermi_level_per_eV_per_atom_of_its_element": {"Ir 5d": 0.52, "Ga 4s": 0.074, "Ga 4p": 0.88, "Si 3p": 0.58}}, "ground_state": {"method": "r²SCAN", "program": "our DFT code", "energy_above_hull_meV_per_atom": 17, "magnetic_order": "none"}, "notes_on_the_results": {"notes": ["Within 1.5 eV of the Fermi level the density of states, per eV and atom and averaged over about 0.1 eV, is highest (0.58) at −0.95 eV. Within 1.5 eV of the Fermi level it is lowest (0.14) at +0.85 eV."]}, "run_times": {"this_property": ["Our DFT code, r²SCAN single point with density of states (8 atoms, 400 k-points, 2,592-point k-mesh for the density of states): 66 s on 4 vCPUs (AMD EPYC)."]}}